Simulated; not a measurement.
{"formula": "CsTaB2O6", "space_group": "Pmn2_1", "property": "dielectric response", "method": {"name": "r²SCAN perturbation theory, at 0 K", "program": "dft", "known_error": "In our tests against measurements, in r²SCAN, electronic permittivities under 5, in transition metals' compounds, were typically 10% off (4 crystals), and static ones under 20 were 4% off (85, mostly measured at room temperature)."}, "notes": ["The indices and the reflectance, at normal incidence, hold well below the gap and above the vibrations, and the polarisability is by Clausius and Mossotti's relation. A single permittivity is a mean over directions, and the single index and the reflectance follow from the mean electronic permittivity. The principal indices are listed lowest first, and the birefringence is their spread.", "Tensors have x along a and y in the plane of a and b, and a Born tensor is that of the atom at its site's listed position, with a row for each direction of the field. An element's sites are numbered in the structure's order.", "The listed frequencies are harmonic, at Γ and transverse, with each degenerate set given once. Stability away from Γ wasn't calculated.", "The static permittivity is for a cell that keeps its shape, so it leaves out any part from a piezoelectric strain.", "The values leave out spin–orbit coupling.", "The remaining notes are on the crystal's structure and ground state.", "In a wide-gap oxide of Ti, V, Nb, Ta, Mo or W, the gap in r²SCAN is typically 0 to 15% below the measured edge of absorption, by our tests."], "caution": "Some of these results are doubtful; see the notes after them.", "values": {"static_permittivity": 14.1, "electronic_permittivity": 3.21, "ionic_permittivity": 10.9, "refractive_index": 1.79, "principal_refractive_indices": [1.778, 1.798, 1.8], "birefringence": 0.022, "reflectance_below_the_gap": 0.08, "electronic_polarisability_Å3_per_formula_unit": 14.8, "static_permittivity_tensor": [[9.81, 0, 0], [0, 21.5, 0], [0, 0, 10.9]], "electronic_permittivity_tensor": [[3.16, 0, 0], [0, 3.23, 0], [0, 0, 3.24]], "born_charges_e": [{"site": "Cs", "mean": 1.36, "tensor": [[1.43, 0, 0], [0, 1.34, -0.05], [0, -0.03, 1.3]]}, {"site": "Ta", "mean": 7.18, "tensor": [[6.21, 0, 0], [0, 8.68, -0.06], [0, -0.01, 6.66]]}, {"site": "B", "mean": 2.55, "tensor": [[3.46, -0.16, 0.79], [-0.07, 0.67, -0.21], [0.68, -0.35, 3.52]]}, {"site": "O1", "mean": -2.98, "tensor": [[-1.15, 0, 0], [0, -6.56, 0.03], [0, 0.01, -1.24]]}, {"site": "O2", "mean": -1.74, "tensor": [[-2.94, 0, 0], [0, -0.6, 0.07], [0, 0.11, -1.68]]}, {"site": "O3", "mean": -2.14, "tensor": [[-2.01, 0.09, -1.06], [0.04, -1.05, 0.18], [-0.92, 0.26, -3.36]]}, {"site": "O4", "mean": -2.32, "tensor": [[-3.23, 0.22, 1.74], [0.13, -1.05, -0.09], [1.83, -0.18, -2.68]]}], "infrared_active_frequencies_cm-1": [27, 50, 52, 60, 63, 72, 106, 110, 160, 168, 174, 180, 190, 207, 218, 230, 245, 258, 267, 278, 315, 328, 348, 374, 523, 538, 556, 561, 602, 646, 671, 696, 697, 725, 729, 941, 947, 1091, 1209, 1315, 1329, 1362, 1378, 1532], "permittivity_that_each_adds": [0.11, 0.0, 0.07, 0.01, 0.62, 0.56, 1.7, 0.0, 3.45, 0.0, 0.04, 0.05, 0.0, 0.01, 0.0, 0.0, 0.04, 1.01, 0.0, 1.11, 0.0, 0.11, 0.18, 0.0, 0.09, 0.14, 0.86, 0.0, 0.02, 0.09, 0.0, 0.0, 0.02, 0.01, 0.0, 0.0, 0.0, 0.02, 0.21, 0.08, 0.28, 0.0, 0.0, 0.0], "other_optical_frequencies_cm-1": [14, 68, 170, 177, 224, 280, 341, 555, 654, 671, 1076, 1210, 1312], "highest_polar_longitudinal_frequency_cm-1": 1533}, "structure": {"cell": {"a": 7.606, "b": 3.91, "c": 9.834}, "sites": [["Cs", "2a", 0, -0.0164, 0], ["Ta", "2a", 0, 0.5592, 0.3852], ["B", "4b", 0.1626, 0.4938, 0.6741], ["O", "2a", 0, 0.0382, 0.3827], ["O", "2a", 0, 0.4806, 0.7402], ["O", "4b", 0.1756, 0.5334, 0.5378], ["O", "4b", 0.1914, 0.5368, 0.2517]], "relaxed_in": "r²SCAN", "starting_structure": "a measured one from the Crystallography Open Database"}, "ground_state": {"method": "r²SCAN", "program": "dft", "energy_above_hull_meV_per_atom": 0, "magnetic_order": "none"}, "notes_on_the_results": {"notes": ["Of the 10.9 that the ions add to the mean permittivity, 3.45 comes from the vibration at 160 cm⁻¹ (kinetic energy 81% O and 18% Ta), 1.70 from that at 106 cm⁻¹ (69% O and 16% B) and 1.11 from that at 278 cm⁻¹ (61% O and 33% Ta). The lowest vibration that adds 0.1 or more is at 27 cm⁻¹ (61% Ta, 21% O and 18% Cs), and adds 0.11. The polar vibrations' mean frequency, weighted by what each adds and taken over inverse squares, is 119 cm⁻¹.", "The lowest optical vibration's kinetic energy is 50% O and 31% Cs, and the highest one's 67% B and 33% O.", "The lowest frequency is too near zero to tell whether the crystal would distort, since for such a vibration a real one under 20 cm⁻¹ can't be told from an imaginary one."]}, "run_times": {"this_property": ["r²SCAN DFPT Γ-point phonons, permittivity and Born charges with their ground state (20 atoms, 36 k-points, further k-points of its own for the field's response): 64 s on 16 vCPUs (AMD EPYC)."]}}